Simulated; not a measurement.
{"formula": "InSe", "space_group": "R3m", "property": "point defect", "of": {"defect": "Se vacancy", "site": ["Se", "3a", 0, 0, 0.4938]}, "method": {"name": "DD-RSH-CAM supercell at one k-point, with the atoms relaxed from where r²SCAN+rVV10 left them after a search in PBEsol, and corrected for its size, with r²SCAN+rVV10's changes of energy in a larger supercell of 128 atoms", "program": "VASP 6.6.1, with our DFT code for the band gap and the permittivities, and pydefect 0.10.1 for the correction", "known_error": "Seven anion vacancies' levels were 0.2 eV from measured ones on average; those tests had no larger supercell and no relaxation in the hybrid."}, "notes": ["An element's sites are numbered in the order in which the structure lists them."], "caution": "The crystal's structure or ground state is in some doubt; see the notes after the results.", "values": {"host_band_gap_eV": 1.44, "stable_charges": [0], "transition_levels": []}, "structure": {"cell": {"a": 4.019, "c": 25.252}, "sites": [["In", "3a", 0, 0, 0], ["In", "3a", 0, 0, 0.1103], ["Se", "3a", 0, 0, 0.2832], ["Se", "3a", 0, 0, 0.4938]], "relaxed_in": "r²SCAN+rVV10", "starting_structure": "a calculated one from the Materials Project"}, "ground_state": {"method": "r²SCAN+rVV10", "program": "our DFT code", "energy_above_hull_meV_per_atom": 0, "magnetic_order": "none"}, "notes_on_the_results": {"notes": ["Charges from +2 to −4 were calculated, in a supercell of 48 atoms whose images lie 11.9 Å apart. There, at one mean-value k-point, away from Γ, VASP relaxed 35 defect structures with PBEsol, and then, with r²SCAN+rVV10, the best at each charge that the defect held. A relaxation stops, often at its first step in the second functional, once it is predicted to gain under 4 meV more in the first or 8 meV in the second, and that gain is counted. One that runs out of steps may have up to 50 meV left. The size correction (after Kumagai and Oba) uses a static permittivity of 7.6 to 10.7 by axis. Each of two sites of Se had its own search through the charges. The numbers here are for the site Se2, on which the defect costs least in r²SCAN+rVV10, to within 0.1 eV, in mid-gap.", "VASP then relaxed the perfect cell and five of the defect's structures in DD-RSH-CAM, on the same lattice but without dispersion forces. The perfect cell's atoms moved by up to 0.02 Å, which gained 0.07 eV, and the defect's structures were given the same moves beforehand. The valence-band top is the perfect cell's highest level, moved by r²SCAN's step from its k-point to the true top. The gap of 1.44 eV is DD-RSH-CAM's by our DFT code on r²SCAN's structure, less the 0.03 eV by which relaxing narrowed it at the cell's k-point. DD-RSH-CAM's share of exact exchange falls from 100% at short range to 14% at long range, which is the inverse of the crystal's electronic permittivity, and is half way between at 0.4 Å.", "With r²SCAN+rVV10, VASP also relaxed the states that are stable or nearly so in a larger supercell, of 128 atoms whose images lie 16.1 Å apart, and corrected them likewise. That changed their energies by +0.06 eV at 0, +0.14 eV at −1 and +0.30 eV at −2. DD-RSH-CAM wasn't run in that cell, and its energies at those charges are given the same changes.", "The defect is neutral at every Fermi level, with no level found in the gap. No positive state was found to be stable in the gap. No negative state was found to be stable in the gap (though −1 misses by under 0.01 eV).", "Counting from the valence-band top, the study from r²SCAN+rVV10's energies, in HSE06's gap of 1.1 eV, has (0/−1) at 1.12 eV. That puts (0/−1) 0.03 eV below HSE06's conduction-band bottom.", "At a charge of 0, its 3 nearest In (at first 2.63 Å away) move about 0.3 Å inwards.", "At a charge of −2 it can rearrange, but the best such structure that was found misses being stable by 0.30 eV where it comes nearest: its 3 nearest In (at first 2.63 Å away) move by 0.2 to 0.8 Å inwards.", "The defect's own relaxation in DD-RSH-CAM gained 0.01 eV at 0, 0.01 eV at −1, 0.01 eV at −2, 0.01 eV at −3 and 0.01 eV at −4.", "The levels on the other site are only for information, and are from r²SCAN+rVV10's energies in the first supercell, counted from HSE06's valence-band top. On Se1 it costs 0.02 eV more in mid-gap, and has (0/−1) at 1.02 eV.", "The remaining notes are on the crystal's structure and ground state.", "At its size, the gap in r²SCAN+rVV10 is typically 20 to 40% too narrow, by our tests, and can be under half the real one."]}, "run_times": {"this_property": ["Our DFT code, r²SCAN DFPT permittivity and Born charges with their ground state (4 atoms, 242 k-points, further k-points of its own for the field's response): 69 s on 4 vCPUs (Intel Xeon Platinum 8375C).", "Our DFT code, RPA@r²SCAN dielectric matrix at one q-point with its ground state (4 atoms, 4 k-points, 1,057 empty bands, 150 eV screening cutoff): 7 s on 16 vCPUs (AMD EPYC).", "Our DFT code, DD-RSH-CAM single point (4 atoms, 196 k-points): 39 s on 16 vCPUs (AMD EPYC).", "Our DFT code, r²SCAN single point, 2 runs (4 atoms): 4 s (100 k-points) and 9 s (392 k-points) on 4 vCPUs (AMD EPYC).", "Our DFT code, r²SCAN single point with band energies, 3 runs (4 atoms): from 7 s (196 k-points, bands at 4 k-points) to 11 s (242 k-points, bands at 150 k-points) on 4 vCPUs (AMD EPYC), summing to 26 s.", "Our DFT code, HSE06 single point (4 atoms, 196 k-points): 27 s on 16 vCPUs (AMD EPYC).", "Our DFT code, r²SCAN DFPT Γ-point phonons, permittivity and Born charges with their ground state (4 atoms, 242 k-points, further k-points of its own for the field's response): 24 s on 16 vCPUs (AMD EPYC).", "pydefect, finite-size charge corrections, 41 runs: 1 to 3 s each on 4 vCPUs, summing to 88 s.", "Its runs, timed or not, include those on the perfect crystal, and the semilocal search for the defect's structures."]}}